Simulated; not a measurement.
{"formula": "Bi3O2(PO4)2", "space_group": "P-1", "property": "relaxed structure and formation energy", "method": {"name": "r²SCAN", "program": "dft", "known_error": "On oxides and halides in our tests, it missed measured formation enthalpies by 0.07 eV per atom and volumes by 1% on average. Its competing phases and elements may have used any of our builds. Put on one zero, their energies agreed within 0.13 meV per atom in nine of ten, but about one magnetic run in fifty ended in another state."}, "notes": ["A learned potential took the relaxation's first steps, and DFT finished it. No distortion of lower symmetry was looked for, except any that an order of spins or orbitals brings, so the crystal may be unstable against one.", "The values with spin–orbit coupling rest on a further run, with no atom moved and the spins started along c. All the others leave it out. In our tests on four compounds of Pb, formation energies lay 0.12 eV per atom below measured enthalpies on average without the coupling, and 0.03 below with it.", "The hull is built from a list of measured and predicted phases of these elements, in the same method. Most of those were relaxed by a learned potential and then loosely by DFT, which in a few left the potential's cell as it was.", "Without spin–orbit coupling, which lowers free atoms of Tl, Pb, Bi and Po, the cohesive energy is too high.", "A label such as Bi1 counts that element's sites, in the structure's order.", "The formation energy is relative to rhombohedral Bi, black P (measured enthalpies usually start from red P or else from white P, which lies higher) and O₂ molecules.", "Its gap is called direct or indirect in the zone of the magnetic cell, which is twice as large as the crystal's primitive cell and folds its bands.", "r²SCAN can choose the wrong magnetic order, or give one to a crystal that really has none."], "caution": "Some of these results are doubtful; see the notes after them.", "values": {"formation_energy_eV_per_atom": -1.836, "energy_above_hull_meV_per_atom": 55, "cohesive_energy_eV_per_atom": 4.64, "band_gap_eV": 0.36, "gap_is_direct": false, "least_direct_gap_eV": 0.38, "density_g_per_cm3": 7.17, "volume_Å3_per_atom": 13.11, "magnetic_order": "antiferromagnetic", "kind_of_order_is_decided_in_this_method": true, "net_moment_μB_per_formula_unit": 0.0, "formation_energy_with_spin_orbit_eV_per_atom": -1.733, "band_gap_with_spin_orbit_eV": 0.35, "dimensions_of_bonding": 3, "is_polar": false, "nearest_neighbours_Å": {"P–O": 1.53, "Bi–O": 2.15}, "neighbours": {"Bi1": "9 O at 2.23 to 3.03 Å [1 more O at 3.30 Å]", "Bi2": "7 O (5 at 2.15 to 2.58 and 2 at 3.02 to 3.03 Å) [2 more O at 3.13 to 3.15 Å]", "Bi3": "7 O at 2.25 to 2.62 Å", "P1 and P2": "4 O at 1.53 to 1.55 Å", "O1 and O4": "1 P at 1.53 to 1.55 Å and 2 Bi at 2.30 to 2.58 Å", "O2": "4 Bi (3 at 2.15 to 2.32 and 1 at 2.78 Å)", "O3, O8 and O9": "1 P at 1.53 to 1.54 Å and 2 Bi (1 at 2.26 to 2.34 and 1 at 2.62 to 2.81 Å)", "O5": "3 Bi (1 at 2.20, 1 at 2.23 and 1 at 2.41 Å)", "O6, O7 and O10": "1 P at 1.55 Å and 2 Bi (1 at 2.25 to 2.40 and 1 at 3.02 to 3.03 Å)"}, "shortest_distances_of_other_pairs_Å": {"Bi–P": 3.29, "Bi–Bi": 3.66}, "lowest_mixture_of_other_formulas": [{"formula": "BiPO4", "space_group": "P2_1/c", "share_of_atoms": 0.8, "formation_energy_eV_per_atom": -2.089, "structure_is_from": "the Materials Project"}, {"formula": "BiO2", "space_group": "C2/c", "share_of_atoms": 0.2, "formation_energy_eV_per_atom": -1.1, "structure_is_from": "the Materials Project"}], "energy_above_that_mixture_meV_per_atom": 55}, "structure": {"cell": {"a": 6.863, "b": 7.075, "c": 9.209, "alpha": 111.94, "beta": 106.88, "gamma": 90.74}, "sites": [["Bi", "2i", 0.1959, 0.3282, 0.4036], ["Bi", "2i", 0.2293, 0.105, 0.977], ["Bi", "2i", 0.2745, 0.7271, 0.1978], ["P", "2i", 0.2313, 0.4663, 0.7944], ["P", "2i", 0.3154, 0.8647, 0.5991], ["O", "2i", 0.0697, 0.4855, 0.6448], ["O", "2i", 0.1004, 0.9618, 0.1248], ["O", "2i", 0.1224, 0.3389, 0.8597], ["O", "2i", 0.134, 0.8832, 0.6657], ["O", "2i", 0.2134, 0.3831, 0.184], ["O", "2i", 0.2708, 0.9312, 0.4514], ["O", "2i", 0.3256, 0.6755, 0.9392], ["O", "2i", 0.3771, 0.6467, 0.5396], ["O", "2i", 0.3928, 0.3568, 0.7221], ["O", "2i", 0.504, -0.002, 0.746]], "relaxed_in": "r²SCAN", "before_relaxation": {"source": "a calculated one from the Materials Project", "space_group": "P-1", "cell": {"a": 6.963, "b": 7.13, "c": 9.338, "alpha": 111.9, "beta": 106.77, "gamma": 91.12}, "sites": [["Bi", "2i", 0.1926, 0.3256, 0.4026], ["Bi", "2i", 0.2267, 0.0995, 0.9769], ["Bi", "2i", 0.2708, 0.7296, 0.1993], ["P", "2i", 0.2267, 0.4746, 0.7986], ["P", "2i", 0.3143, 0.8693, 0.5975], ["O", "2i", 0.0668, 0.4826, 0.6448], ["O", "2i", 0.1036, 0.9814, 0.1384], ["O", "2i", 0.1219, 0.3417, 0.863], ["O", "2i", 0.1324, 0.8797, 0.6618], ["O", "2i", 0.2098, 0.3764, 0.1833], ["O", "2i", 0.2711, 0.9455, 0.4557], ["O", "2i", 0.3021, 0.6904, 0.9399], ["O", "2i", 0.3785, 0.6538, 0.5324], ["O", "2i", 0.4003, 0.3804, 0.7392], ["O", "2i", 0.4971, 0.0041, 0.7485]]}}, "notes_on_the_results": {"notes": ["Through its 9 O, Bi1 shares edges with 5 Bi and 1 P, and corners with 2 Bi and 5 P. Through its 7 O, Bi2 shares a face with 1 Bi, edges with 4 Bi, and corners with 1 Bi and 4 P. Through its 7 O, Bi3 shares a face with 1 Bi, edges with 2 Bi, and corners with 3 Bi and 5 P. Through its 4 O, P1 shares an edge with 1 Bi, and corners with 6 Bi. Through its 4 O, P2 shares corners with 8 Bi.", "Learned potentials relaxed some other structures of this formula and put them higher, and DFT didn't calculate them, so one may still be lower.", "Spin–orbit coupling changes the gap by at most a third, and on average narrows the direct gaps by under a third of the least one, so the bands are taken not to be inverted by it. Its band edges weren't searched for again with spin–orbit coupling, so its gap with that may be too wide.", "In r²SCAN, a gap as narrow as this crystal's is often half the real one, or less.", "By the formula's charges, its Bi has a partly filled s shell, so in the real crystal those ions may split into two valences, and have no moments. In our tests the lowest forms of BaBiO₃, SrBiO₃ and BiO₂ had two Bi sites and no moments."]}, "run_times": {"relaxation_and_ground_state": ["The learned potential PET-MAD, first guess at the structure, which DFT may not use (30 atoms): 12 s on 4 vCPUs (AMD EPYC).", "r²SCAN single point, 45 runs: from 6 s (30 atoms, 36 k-points, light settings) to 48 s (60 atoms, 60 k-points, spin-polarised) on 16 vCPUs (AMD EPYC), summing to 15 min.", "r²SCAN relaxation (30 atoms, 48 k-points, spin-polarised, 9 steps): 44 s on 16 vCPUs (AMD EPYC).", "r²SCAN single point with band energies, 3 runs (60 atoms, spin-polarised): from 36 s (3×3×3 k-mesh, bands at 14 k-points) to 2.7 min (60 k-points, bands at 124 k-points) on 16 vCPUs (AMD EPYC), summing to 5.3 min.", "r²SCAN+SOC single point with band energies (60 atoms, 3×3×3 k-mesh, bands at 14 k-points): 3.1 min on 16 vCPUs (AMD EPYC).", "Together these used 6.3 vCPU-hours."]}}